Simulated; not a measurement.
{"formula": "Ti2V3Mo4", "space_group": "P-3m1", "property": "electric field gradients and quadrupole couplings", "method": {"name": "r²SCAN", "program": "dft", "known_error": "In our tests on 74 crystals, none a known magnet or with a U, 83 quadrupole couplings lay typically 10% from the measured ones, but small ones can be far off, and in four salts with nearly degenerate d orbitals Fe's Mössbauer splittings were mostly 1.6 to 3 times too large."}, "notes": ["The gradients are for atoms at rest. Vzz is the tensor's principal value of largest size. A coupling is the size of eQVzz/h, for the isotope's tabulated quadrupole moment Q (Stone, IAEA, INDC(NDS)-0833, 2021). A site's number counts its element's sites in the structure's order.", "The gradients are those of the magnetic state, whose order, uneven filling of the orbitals or slight distortion can give a site a gradient or an asymmetry that the structure's symmetry forbids. Where it makes a site's atoms differ, the largest is given. An NQR line leaves out the hyperfine field of that order, which would split it."], "caution": "Some of these results are doubtful; see the notes after them.", "values": {"sites": {"Ti": {"Vzz_1e21_V_per_m2": 0.47, "asymmetry": 0.0, "isotope": "49Ti", "quadrupole_coupling_size_MHz": 2.83, "highest_NQR_line_MHz": 0.607}, "V1": {"Vzz_1e21_V_per_m2": 1.02, "asymmetry": 0.0, "Vzz_axis": "along c (towards a neighbouring Mo)", "isotope": "51V", "quadrupole_coupling_size_MHz": 1.28, "highest_NQR_line_MHz": 0.275}, "V2": {"Vzz_1e21_V_per_m2": -0.18, "asymmetry": 0.0, "Vzz_axis": "along c (along its bonds to Mo and Ti)", "isotope": "51V", "quadrupole_coupling_size_MHz": 0.228, "highest_NQR_line_MHz": 0.049}, "Mo1": {"Vzz_1e21_V_per_m2": 0.5, "asymmetry": 0.0, "isotope": "95Mo", "quadrupole_coupling_size_MHz": 0.264, "highest_NQR_line_MHz": 0.079}, "Mo2": {"Vzz_1e21_V_per_m2": 0.88, "asymmetry": 0.0, "isotope": "95Mo", "quadrupole_coupling_size_MHz": 0.466, "highest_NQR_line_MHz": 0.14}}}, "structure": {"cell": {"a": 4.418, "c": 7.918}, "sites": [["Ti", "2d", "1/3", "2/3", 0.2224], ["V", "1a", 0, 0, 0], ["V", "2d", "1/3", "2/3", 0.5696], ["Mo", "2c", 0, 0, 0.3397], ["Mo", "2d", "1/3", "2/3", 0.888]], "relaxed_in": "r²SCAN", "starting_structure": "a calculated one from the Alexandria database"}, "ground_state": {"method": "r²SCAN", "program": "dft", "energy_above_hull_meV_per_atom": 44, "magnetic_order": "antiferromagnetic", "kind_of_order_is_decided_in_this_method": false}, "notes_on_the_results": {"notes": ["At V2, a coarser mesh of k-points changes the gradient by 18%.", "By Löwdin's projections, V1's d orbitals hold 3.89 electrons, and dxy + dx²−y² − (dxz + dyz)/2 − dz² is +0.06, with z along the axis of Vzz; V2's d orbitals hold 3.91 electrons, and dxy + dx²−y² − (dxz + dyz)/2 − dz² is −0.10, with z along the axis of Vzz. These counts move charge from anions to cations, so they compare only between sites with like neighbours, and to about 0.03 electron. A positive imbalance makes Vzz more positive, but uneven p orbitals, which aren't counted, often outweigh it.", "At Ti, Mo1 and Mo2, a coarser mesh of k-points may change the gradient by up to a quarter, or by 0.04 × 10²¹ V/m² where it is small.", "The remaining notes are on the crystal's structure and ground state.", "The magnetic order is undecided, since the lowest states are too close to rank with confidence. DFT often gives a metal weak moments that the real one lacks, so this one's may not be real."]}, "run_times": {"this_property": ["r²SCAN single point with electric field gradients, 2 runs (9 atoms, spin-polarised): 2.1 min (1,800 k-points) and 3.8 min (3,600 k-points) on 16 vCPUs (AMD EPYC).", "r²SCAN single point (9 atoms, 847 k-points, spin-polarised): 73 s on 16 vCPUs (AMD EPYC).", "Together these used 1.9 vCPU-hours."]}}